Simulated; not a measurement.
{"formula": "Sr2IrPdIn4", "space_group": "Amm2", "property": "optical response and colour of a metal", "method": {"name": "r²SCAN", "program": "dft", "known_error": "In our tests on 21 metals, its reflectance near 633 nm missed the measured one by 4 percentage points in the median, but by 19 to 28 in copper, TiN and AuAl₂, and in an earlier test by 38 in VN."}, "notes": ["The spectrum is that of independent particles, without local fields or spin–orbit coupling. The free electrons' damping isn't calculated, but taken as 0.1 eV. The transitions between bands are smeared by 0.1 eV, and their lifetimes, which would smooth peaks and dips, are left out.", "A reflectance is a flat surface's at normal incidence, and the colour is that of its mirror reflection in daylight. They and ε are means over polarisations. The film is free-standing and has that mean ε, and the sunlight is AM1.5G. The sphere is far smaller than the wavelength, and a value for a range is a mean over photon energy. The dip is the lowest clear local minimum from 390 to 750 nm, and its place is only rough.", "The lowest plasmon is taken as the first energy at which ε₁ rises through zero with an ε₂ under 2, or under 5 if that zero is sharp. The strongest peak of energy loss can lie far higher. Over 8 eV ε₁ often grazes zero, so the plasmon can be many eV wide, and another zero could have counted. Its energy hasn't been tested against measurement."], "values": {"unscreened_plasma_energy_of_free_electrons_eV": 4.02, "least_unscreened_plasma_energy_over_polarisations_eV": 3.29, "polarisation_of_plasmon_and_onset": "along b", "lowest_plasmon_eV": 11.57, "interband_onset_eV": null, "reflectance_percent": {"450 nm": 48, "550 nm": 46, "633 nm": 55, "650 nm": 56}, "permittivity_at_633_nm": {"ε1": -3.2, "ε2": 13}, "dip_in_reflectance": {"wavelength_nm": 550, "reflectance_percent": 46}, "interband_ε2": {"0.5 eV": 58, "0.75 eV": 37, "1 eV": 22, "1.25 eV": 27, "1.5 eV": 20, "2 eV": 13, "3 eV": 11, "5 eV": 4.6}, "plasmonic_quality_−ε1/ε2_at_633_nm": 0.24, "colour_CIELAB": {"L*": 75, "a*": 5, "b*": 0, "C*": 5}, "sunlight_absorbed_by_an_opaque_piece_percent": 42, "daylight_through_a_10_nm_film_percent": 34, "width_of_hyperbolic_range_eV": 0.0, "absorption_of_a_small_sphere_in_water_um2_per_um3": {"400 to 700 nm": 20, "700 to 1350 nm": 6.2}, "mean_interband_ε2_from_800_to_2500_nm": 30}, "structure": {"cell": {"a": 7.949, "b": 4.485, "c": 10.986}, "sites": [["Sr", "2a", 0, 0, 0], ["Sr", "2b", 0.5, 0, 0.1179], ["Ir", "2a", 0, 0, 0.2779], ["Pd", "2b", 0.5, 0, 0.8403], ["In", "4c", 0.1926, 0, 0.7161], ["In", "4c", 0.3021, 0, 0.4034]], "relaxed_in": "r²SCAN", "starting_structure": "a calculated one from the Open Quantum Materials Database"}, "ground_state": {"method": "r²SCAN", "program": "dft", "energy_above_hull_meV_per_atom": 1, "magnetic_order": "none"}, "notes_on_the_results": {"notes": ["The free electrons' plasma energy is 4.02 eV (4.3 along a, 4.4 along b and 3.3 along c). The plasmon is given for light polarised along b, where the crystal conducts best. That polarisation's ε₁ first rises through zero at 1.07 eV, but with an ε₂ of 26 that is too damped to count as a plasmon. The lowest zero that is sharp, or has little loss, is the plasmon at 11.57 eV.", "For light polarised along b, the ε₂ of the transitions between bands is already over 1 at 0.3 eV, the lowest energy that is looked at, so no onset is given. A clear window, in which it stays under 1 just above the plasmon, is looked for only where the plasmon lies under 5 eV.", "At 633 nm, by axis, ε is −5.3 + 9.1i along a, −6.3 + 12i along b and 2.1 + 19i along c. Depending on the polarisation, it reflects 56% along a, 59% along b and 51% along c, a contrast of 8 points.", "The absorption of a small sphere of it in water has no strong, clear peak between 0.5 and 5 eV, but rises to 98 μm² per μm³ by 5 eV. The sphere's plasmon needs ε₁ near −3.5 and a small ε₂.", "From 1.52 eV to 3.23 eV, ε₁ is negative for one polarisation and positive for another, and that is the widest of several such stretches. But to count as hyperbolic it has to be larger in size than ε₂ in both, and no such range is 0.05 eV wide. Within that stretch it comes nearest at 1.76 eV, where ε is −8.9 + 12i along a, −10 + 15i along b and 4.2 + 17i along c."]}, "run_times": {"this_property": ["r²SCAN single point with independent-particle optics (8 atoms, 288 k-points, 144-point k-mesh for the optics, 130 bands, k·p interpolation between the k-points): 2.6 min on 4 vCPUs (AMD EPYC)."]}}